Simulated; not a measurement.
{"film": "amorphous Ga–Zn oxide (Ga:Zn = 2:1)", "defect": "one added H", "method": "Plane-wave PAW DFT in VASP 6.6.1, with the potentials In_d, Ga_d_GW, Zn, O and H, at 450 eV, in a periodic amorphous cell of about 72 metal atoms, made self-consistent at the one k-point (¼, ¼, ¼). Each run begins with a rough one in PBEsol, which in a charged cell gives a BRMIX warning, as it starts from neutral atoms. Every run is a single point at a structure that r²SCAN relaxed in our DFT code, in a cell that a learned potential had quenched. A defect's structure is a minimum from a search about one site. It needn't be the lowest there, nor its charge the stable one. The cell has one defect for about 100 O, and a uniform background cancels any charge. Its O are matched to the perfect film's by the least movement, which also names any vacant site, and a distance from the defect is from the nearest of that site and its H. r²SCAN and LAK are meta-GGAs, and HSE06 is a screened hybrid. A quadrupole coupling, as NMR sees it, is C_Q = eQV_zz/h, where V_zz is the largest principal value in size of the electric field gradient at the nucleus, with the atoms at rest and no spin. η is that tensor's asymmetry, from 0 to 1, and near 1 the sign of C_Q means little. Q is 2.85783 for ²H, −25.58 for ¹⁷O, 772 for ¹¹⁵In, 107 for ⁷¹Ga and 122 for ⁶⁷Zn, in mb (Pyykkö, Mol. Phys. 116, 1328, 2018), the last good to 8%. The cores are frozen, so their polarisation is left out. The atoms described are any H, any hydroxyl's O, the nearest metal to any H on metal and, where electrons are trapped, the nearby metal or pair of metals whose spheres gain most s electrons in r²SCAN. Beside an H, those must also match the metals that hold the electrons in our DFT code. If that leaves no O or no metal, the most changed one is added, which is that within 4 Å whose 1s level the defect moves most, up or down. In, Ga and Zn count as bonded to O within 2.65, 2.35 and 2.5 Å, and to H within 2.45, 2.2 and 2.25, and H to O within 1.3.", "film's_making": "The film is modelled by 8 cubic, periodic and stoichiometric cells of 168 atoms, with no surface and no hydrogen of their own. A learned potential cooled each from a melt, at 10 K/ps from 1,900 to 700 K, at no pressure. r²SCAN relaxed the cells to zero pressure, though a cube keeps a shear stress of about 1 GPa, and aged them: it put a vacancy (neutral, and +2) or a proton at each O, or a hydride beside each metal atom, relaxed, undid that and relaxed again, and kept any form that was over 0.04 eV lower with no O–O or metal–metal bond. A wider search can still find lower ones. A sputtered or ALD film isn't made so, and its structure may differ.", "known_errors": "Against PySCF's r²SCAN with all electrons in 11 small molecules, the gradients at In, Ga and Zn were on average 10 to 12% too small with the usual potentials, and 2 to 4% with semicore ones, which free the next s and p shells. With either they were about 4% too small at O, and 3% too large at H. In four cells of amorphous InGaZnO₄, semicore potentials raised In's by 10%, Ga's by 9% and Zn's by 4%. No value here is corrected for that. In five defects' cells with the usual potentials, a cutoff of 600 eV or four k-points moved an element's in r²SCAN by under 1% on average. No larger cell was tried, and no second code has repeated a film.", "lab_check": "Against seven measured couplings of Zn, Ga and O in crystalline oxides and hydroxides, r²SCAN's median miss was 20%, which misses our bar of 15%, LAK's 20% and HSE06's 18%. r²SCAN's were 20 to 26% too small at three Ga, 43% at the one Zn, and up to 17% too large at three O. With semicore potentials, which we tried afterwards, its median miss was 18%. We found none at In or H, or in a film.", "series": "Quadrupole couplings: added H atoms in amorphous Ga–Zn oxide (Ga:Zn = 2:1)", "cell": {"name": "cell 5, site 164", "atoms_with_no_defect": "Ga48 Zn24 O96", "side_Å": 12.79, "film's_density_g/cm³": 5.08}, "charge": "−1", "hydrogen_is": "H on metal", "atoms_within_4_Å_of_the_defect_or_described_below,_by_their_numbers_in_this_cell,_xyz_in_Å": "H 168: 0.00 0.00 0.00; Ga 21: 0.44 0.32 -1.60; Ga 0: 0.33 1.20 1.24; O 131: -0.82 0.08 2.24; O 127: -0.58 -1.32 -1.91; O 150: 1.31 1.89 -0.93; O 144: 2.22 0.57 1.16; Zn 58: -0.06 -2.61 -0.47; O 86: 1.85 -2.08 -0.20; O 164: -1.02 1.28 -2.28; O 117: -0.82 2.62 0.67; Zn 70: -2.29 -0.13 -2.00; Ga 12: 2.48 -1.23 1.31; O 116: 1.99 -0.29 -2.56; O 132: -1.87 -2.78 0.27; Zn 48: -0.13 -1.34 3.32; Ga 11: 3.10 1.77 -0.55; O 107: 1.22 2.17 2.75; Zn 52: 0.34 3.63 -0.87; O 152: 1.66 -1.87 2.80; Ga 9: 2.67 -1.89 -1.87; Ga 42: -2.65 2.59 0.73; O 136: -3.50 1.39 -0.42; Ga 17: -2.61 -2.27 1.91", "about_this_form": ["This form came from a search for H on metal, which usually isn't the lowest at this charge: in r²SCAN a hydroxyl beside a metal–metal bond is often lower."], "nuclei": [{"nucleus": "²H of atom 168", "is": "an H on metal", "neighbours_(and_how_many_O_each_metal_has)": "Ga at 1.69 Å (4 O), Ga at 1.76 Å (4 O); nearest O at 2.39 and 2.39 Å", "C_Q_MHz": {"r²SCAN": 0.059, "LAK": 0.061, "HSE06": 0.061}, "η": {"r²SCAN": 0.51, "LAK": 0.5, "HSE06": 0.51}}, {"nucleus": "¹⁷O of atom 150", "is": "the most changed O within 4 Å", "neighbours_(and_how_many_O_each_metal_has)": "Ga at 1.83 Å (5 O), Ga at 1.92 Å (4 O), Zn at 1.99 Å (5 O)", "from_the_defect_Å": 2.48, "in_the_perfect_film": "Ga at 1.88 Å (4 O), Ga at 1.90 Å (5 O), Ga at 2.14 Å (5 O), Zn at 2.20 Å (5 O)", "moved_from_there_Å": 0.38, "in_the_perfect_film_in_r²SCAN": {"C_Q_MHz": 3.46, "η": 0.57}, "C_Q_MHz": {"r²SCAN": 4.74, "LAK": 4.51, "HSE06": 4.84}, "η": {"r²SCAN": 0.29, "LAK": 0.29, "HSE06": 0.32}}, {"nucleus": "⁷¹Ga of atom 21", "is": "the nearest metal to an H on metal", "neighbours": "O at 1.88, 1.92, 1.92 and 1.96 Å; H at 1.69 Å; nearest metal Zn at 2.80 Å", "from_the_defect_Å": 1.69, "in_the_perfect_film": "O at 1.84, 1.86, 1.86 and 1.88 Å; nearest metal Zn at 2.84 Å", "moved_from_there_Å": 0.35, "in_the_perfect_film_in_r²SCAN": {"C_Q_MHz": 33.0, "η": 0.14}, "C_Q_MHz": {"r²SCAN": 11.6, "LAK": 11.6, "HSE06": 12.1}, "η": {"r²SCAN": 0.79, "LAK": 0.8, "HSE06": 0.79}}], "other_atoms_within_4_Å": {"columns": "the atom (and its neighbours), its distance from the defect in Å, C_Q in MHz in the perfect film in r²SCAN, the same here in r²SCAN, LAK and HSE06, and η here in r²SCAN", "rows": ["Ga 0 (4 O and 1 H, was 5 O) 1.76 12.9 6.3 6.2 6.3 0.85", "O 131 (GaZn2) 2.39 4.10 4.26 3.98 4.43 0.50", "O 127 (GaZn3) 2.39 -2.21 2.05 1.89 2.13 0.18", "O 144 (Ga4) 2.57 3.16 3.04 2.89 3.14 0.54", "Zn 58 (4 O) 2.65 27.6 23.4 23.8 23.6 0.21", "O 86 (Ga2Zn) 2.79 5.79 5.87 5.49 6.01 0.25", "O 164 (Ga2Zn) 2.81 5.27 5.26 4.94 5.42 0.78", "O 117 (Ga2Zn) 2.83 5.45 5.42 5.04 5.61 0.84", "Zn 70 (5 O) 3.04 -33.4 39.5 40.3 39.8 0.86", "Ga 12 (4 O) 3.06 6.1 6.7 6.7 6.9 0.53", "O 116 (Ga2Zn) 3.26 5.97 5.98 5.68 6.13 0.40", "O 132 (Ga2Zn) 3.36 5.87 5.77 5.46 5.90 0.48", "Zn 48 (4 O) 3.58 10.9 13.2 13.3 13.5 0.41", "Ga 11 (5 O) 3.61 18.8 25.3 25.4 26.0 0.71", "O 107 (Ga3) 3.71 5.31 5.14 4.84 5.33 0.32", "Zn 52 (5 O) 3.75 -11.3 -12.6 -12.9 -12.9 0.87", "O 152 (Ga2Zn) 3.76 5.01 5.19 4.76 5.37 0.74", "Ga 9 (4 O) 3.76 -19.0 -18.3 -18.3 -18.9 0.74", "Ga 42 (4 O) 3.78 -12.9 -16.2 -16.1 -16.9 0.77", "O 136 (Ga3Zn) 3.79 -3.44 3.86 3.62 4.04 0.96", "Ga 17 (4 O) 3.95 -24.3 -25.6 -25.8 -26.4 0.85"]}, "run_times": ["r²SCAN ground state, with core levels and field gradients, in VASP, 2 runs (168 to 169 atoms): 542 to 681 s each on 16 vCPUs (AMD EPYC, Intel Xeon).", "LAK ground state, with core levels and field gradients, in VASP (169 atoms): 916 s on 16 vCPUs (AMD EPYC).", "HSE06 ground state, with core levels and field gradients, in VASP (169 atoms): 2,834 s on 16 vCPUs (Intel Xeon)."]}